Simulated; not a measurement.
{"formula": "La2Cu4Zn3In", "space_group": "P-4m2", "property": "orbital make-up of the electronic states", "method": {"name": "r²SCAN, with Löwdin's projections of the states", "program": "our DFT code", "known_error": "In our tests on 61 crystals, our DFT code and VASP agreed within 0.05 eV on a centre and 1 point on a share nine times in ten, but another choice of orbitals often changes a share by 10 to 60% of itself, and typically moves a centre by 0.1 eV, or by 0.3 for an early metal's d and 0.7 for a metal's p."}, "notes": ["Our DFT code projects the states on free atoms' orbitals, made orthogonal by Löwdin's method, and our own script averages over energy, so counts and shares are approximate.", "A shell's centre is the mean energy of the middle 80% of its filled states, over all its element's atoms, and its marks are the means around their 10% and 90% points. Its count includes its share of the bonds, so a formally empty shell has one too.", "In our tests against measurement (in arXiv:1505.05245 and arXiv:2007.11150), r²SCAN put the d states of Zn and Cd 1.6 to 3.2 eV too high.", "Energies are from the Fermi level, and states are counted down to −12 eV, or −17 for La 5d, Zn 3d, In 5s and In 5p. A shell may have gaps between its marks, so its centre is a mean and needn't be a level. Weight in a distant band can pull a mark far out, and the centre too.", "Densities of states are of both spins, and are converged to about 5%, except beside narrow peaks and in dips. Those at the Fermi level are averaged over about 0.1 eV, so beside a steep edge they take in its tail.", "The rest of the states lies in shells that aren't named, such as most elements' outer s, or in no orbital, as between the atoms. Most metals' empty p shells aren't projected on, so their neighbours' counts and shares take in part of that weight.", "The d shell of La is wide enough to take in part of the neighbours' states, so its weight in the filled states and at the Fermi level can be too high.", "The f shell of La is empty in the free atom, so its count is mixed in from other states, and its weight in the filled states and at the Fermi level depends much on the projection.", "These states are calculated without spin–orbit coupling, which would split In 5p."], "caution": "The crystal's structure or ground state is in some doubt; see the notes after the results.", "values": {"filled_shells": {"La 5d": {"electrons_per_atom": 2.5, "centre_eV": -2.2, "lower_mark_eV": -5.8, "upper_mark_eV": -0.2}, "La 4f": {"electrons_per_atom": 0.2, "centre_eV": -1.63, "lower_mark_eV": -4.4, "upper_mark_eV": -0.2}, "Cu 3d": {"electrons_per_atom": 9.7, "centre_eV": -3.14, "lower_mark_eV": -3.8, "upper_mark_eV": -2.6}, "Zn 3d": {"electrons_per_atom": 10.0, "centre_eV": -7.34, "lower_mark_eV": -7.5, "upper_mark_eV": -7.1}, "In 5s": {"electrons_per_atom": 1.3, "centre_eV": -5.68, "lower_mark_eV": -7.9, "upper_mark_eV": -1.8}, "In 5p": {"electrons_per_atom": 2.7, "centre_eV": -2.39, "lower_mark_eV": -5.8, "upper_mark_eV": -0.3}}, "states_at_the_fermi_level_per_eV_per_atom": 0.6, "mean_states_per_eV_per_atom_in_ranges_from_the_fermi_level": {"−1.5 to 0 eV": 0.47, "−0.3 to 0 eV": 0.6, "0 to 0.3 eV": 0.74, "0 to 1.5 eV": 0.51}, "shares_at_the_fermi_level_percent": {"La 5d": 43, "In 5p": 12, "Cu 3d": 7, "La 4f": 3, "In 5s": 1, "Zn 3d": 1, "the rest": 33}, "states_at_the_fermi_level_per_eV_per_atom_of_its_element": {"La 5d": 1.3, "La 4f": 0.094, "Cu 3d": 0.1, "Zn 3d": 0.01, "In 5s": 0.043, "In 5p": 0.72}}, "structure": {"cell": {"a": 4.404, "c": 9.792}, "sites": [["La", "2g", 0, 0.5, 0.2352], ["Cu", "1a", 0, 0, 0], ["Cu", "1b", 0.5, 0.5, 0], ["Cu", "2g", 0, 0.5, 0.6414], ["Zn", "1c", 0.5, 0.5, 0.5], ["Zn", "2g", 0, 0.5, 0.8882], ["In", "1d", 0, 0, 0.5]], "relaxed_in": "r²SCAN", "starting_structure": "a calculated one from the Alexandria database"}, "ground_state": {"method": "r²SCAN", "program": "our DFT code", "energy_above_hull_meV_per_atom": 72, "magnetic_order": "none"}, "notes_on_the_results": {"notes": ["Within 1.5 eV of the Fermi level the density of states, per eV and atom and averaged over about 0.1 eV, is highest (0.82) at +0.25 eV. It stays above half of that from −1.03 to +0.93 eV. Within 1.5 eV of the Fermi level it is lowest (0.32) at −1.30 eV.", "The remaining notes are on the crystal's structure and ground state.", "The crystal's relaxation moved far from the starting structure."]}, "run_times": {"this_property": ["Our DFT code, r²SCAN single point with density of states (10 atoms, 256 k-points, 1,575-point k-mesh for the density of states): 36 s on 16 vCPUs (Intel Xeon)."]}}